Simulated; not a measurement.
{"formula": "CoPd4Pt3", "space_group": "C2/m", "property": "magnetocrystalline anisotropy and orbital moments", "method": {"name": "r²SCAN with spin–orbit coupling, in the projected form, by second variation, summed by tetrahedra", "program": "dft", "known_error": "On 20 ferromagnetic metals in our tests, given their measured structures and orders, it had the measured easy direction for 16 and the anisotropy constant within a factor of two for 10, but another order can reverse its sign. r²SCAN has no unique form for spins that can tilt. On 60 random magnets with small cells, in the DFT code but with smearing, older PAW data and coarser k-meshes, the spin–orbit part in its multicollinear form, which we trust less, differed from the projected form's by a median of 21%, and had the other sign for 6. In the projected form, second variation came within 10% of self-consistent runs for 56 of the 58 of those that had both."}, "notes": ["The anisotropy field is 2K/M, the magnetic hardness is √(K/μ₀M²), and the bound on the energy product is for a coercivity as large as that field.", "With so heavy an element, second variation can be a third off a self-consistent result.", "The anisotropy is for 0 K, and includes the dipolar energy. We haven't tested the orbital moments against measurements.", "An element's sites are numbered as they come in the structure.", "The remaining notes are on the crystal's structure and ground state.", "r²SCAN puts the magnetic metals Cr, Fe and Co too low in energy beside many of their compounds, so one that has been made can seem unstable, most of all where that element is among its competing phases.", "r²SCAN can give a metal moments that are too large, or that the real one lacks, and can choose the wrong order."], "structure": {"cell": {"a": 18.803, "b": 2.745, "c": 4.727, "beta": 104.71}, "sites": [["Co", "2a", 0, 0, 0], ["Pd", "4i", 0.1215, 0, 0.7861], ["Pd", "4i", 0.3804, 0, 0.7192], ["Pt", "2d", 0, 0.5, 0.5], ["Pt", "4i", 0.2493, 0, 0.2497]], "relaxed_in": "r²SCAN", "starting_structure": "a calculated one from the Alexandria database"}, "values": {"anisotropy_constant_MJ_per_m3": 3.54, "anisotropy_energy_meV_per_magnetic_atom": 2.6, "easy_axis": "[1 0 0.91]", "hard_axis": "[0.01 0 1]", "direction_is_clear_of_the_k_point_error": true, "anisotropy_field_T": 20, "magnetic_hardness_parameter": 4.74, "bound_on_the_energy_product_kJ_per_m3": 39, "spin_magnetisation_T": 0.45, "orbital_moments_μB": {"spins along [1 0 0.91]": {"Co": 0.065, "Pd1": 0.027, "Pd2": 0.035, "Pt1": 0.122, "Pt2": 0.05}, "spins along b": {"Co": 0.073, "Pd1": 0.017, "Pd2": 0.017, "Pt1": 0.158, "Pt2": 0.065}}}, "ground_state": {"method": "r²SCAN", "program": "dft", "energy_above_hull_meV_per_atom": 48, "magnetic_order": "ferromagnetic"}, "notes_on_the_results": {"notes": ["Spin–orbit coupling is added to the collinear state by second variation. In r²SCAN the spin moments within atomic spheres are Co 2.31, Pd1 0.38, Pd2 0.40, Pt1 0.45, Pt2 0.19 μB. The magnetic atoms are taken to be those of Co.", "The easiest direction is [1 0 0.91]. Spins along b cost 2.60 meV per magnetic atom more, and along [0.01 0 1], the hardest, 3.32. The barrier between the first two is K = 3.54 MJ/m³, to within about 0.12 from the k-points and how they are summed.", "In meV per magnetic atom, the energy along b less that along [1 0 0.91] is made of +2.49 from spin–orbit coupling in second variation with smearing, +0.15 from removing the smearing and −0.04 from the dipolar fields between the atoms (without a sample's shape). Half the change in each element's spin–orbit energy is Co −0.13, Pd −1.28, Pt +3.04. That splits what two elements cause together equally between them, and would add up to the first part if second order were exact. Here the shares add up to +1.63, which is far from it, so they are at best a rough guide to which element causes the anisotropy.", "Orbital moments are means over a site's atoms, projected on orthogonalised (Löwdin) atomic orbitals, in second variation, and positive where parallel to the atom's spin.", "The dipolar part is summed over the spin density of the run without spin–orbit coupling. It leaves out each atom's field on itself, taking an atom to be all the points that lie nearest to it.", "In its projected form, r²SCAN sees the spin density only along the direction that is being tested, so a tilt of the spins away from that direction has no exchange field.", "The finest k-mesh has 10,935 points. The directions' energies are summed on it by tetrahedra, which have no smearing but converge more slowly with the k-mesh. The density, the spin and orbital moments and the elements' shares have a Gaussian smearing of 0.1 eV. The PAW data and the cutoff, of 627 eV, are the defaults of the DFT code."]}, "run_times": {"this_property": ["r²SCAN single point (8 atoms, 405 k-points, spin-polarised): 53 s on 8 vCPUs (Intel Xeon).", "NumPy and SciPy, dipolar sum over the spin density: 3 s on 8 vCPUs (Intel Xeon).", "r²SCAN single point with force-theorem magnetic anisotropy, continued from the converged state, 2 runs (8 atoms, 405 k-points, spin-polarised): 6.2 min (3,240-point k-mesh for the non-self-consistent bands) and 14 min (10,935-point k-mesh for the non-self-consistent bands) on 8 vCPUs (Intel Xeon).", "Together these used 2.8 vCPU-hours."]}}